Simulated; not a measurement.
{"formula": "Cu2CdGeSe4", "space_group": "I-42m", "property": "point defect", "of": {"defect": "interstitial H"}, "method": {"name": "HSE06 supercell at one k-point, with the atoms held where r²SCAN left them after a search in PBEsol, and corrected for its size", "program": "VASP 6.6.1, with our DFT code for the band gap and the permittivities, and pydefect 0.10.1 for the correction", "known_error": "Hydrogen's levels were 0.09 eV from measured ones on average in eight semiconductors."}, "notes": ["A shallow level's depth isn't the hybrid's own, since the model takes its mass and permittivity from the study in r²SCAN.", "The remaining notes are on the crystal's structure and ground state.", "r²SCAN puts Cu's and Ag's filled d levels too high, so such a compound's gap is typically 0.6 to 1.1 eV too narrow, and can close."], "caution": "Some of these results are doubtful; see the notes after them.", "values": {"host_band_gap_eV": 0.85, "stable_charges": [1, 0], "transition_levels": [{"charges": "+1/0", "above_valence_band_eV": 0.85, "below_conduction_band_eV": 0.0, "kind": "shallow donor"}]}, "structure": {"cell": {"a": 5.773, "c": 11.081}, "sites": [["Cu", "4d", 0, 0.5, 0.25], ["Cd", "2a", 0, 0, 0], ["Ge", "2b", 0, 0, 0.5], ["Se", "8i", 0.2307, 0.2307, 0.3648]], "relaxed_in": "r²SCAN", "starting_structure": "a calculated one from the Materials Project"}, "ground_state": {"method": "r²SCAN", "program": "our DFT code", "energy_above_hull_meV_per_atom": 3, "magnetic_order": "none"}, "notes_on_the_results": {"notes": ["Charges from +1 to −1 were calculated, in a supercell of 48 atoms whose images lie 10.7 Å apart. There, at one mean-value k-point, away from Γ, VASP relaxed eleven defect structures with PBEsol, and then, with r²SCAN, the best at each charge that the defect held. A relaxation stops, often at its first step in the second functional, once it is predicted to gain under 4 meV more in the first or 8 meV in the second, and that gain is counted. One that runs out of steps may have up to 50 meV left. The size correction (after Kumagai and Oba) uses a static permittivity of 13.2 to 13.5 by axis, from our DFT code's perturbation theory with r²SCAN. That functional gives this crystal a direct gap of only 0.16 eV, so the permittivity is a rough one, from a coarse k-mesh that avoids the points of high symmetry.", "VASP then ran HSE06 on four of the defect's structures and on the perfect cell, with the atoms held. Those are the states that were stable in r²SCAN or might become so, and the hybrid hasn't tested any other charge. The valence-band top is the perfect cell's highest level, moved by r²SCAN's step from its k-point to the true top, and the gap of 0.8 eV is HSE06's by our DFT code.", "As the Fermi level rises through the gap, the defect's charge goes from +1 to 0. (+1/0) is shallow: no deeper state of its electron was found, and a hydrogen-like model with a calculated band mass of 0.082 free-electron masses binds it by under 0.01 eV. No negative state was found to be stable in the gap (though the crossing (+1/−1) lies only 0.31 eV inside the conduction band).", "Counting from the valence-band top, the study from r²SCAN's energies, in the same gap, has (+1/0) shallow, under 0.01 eV from the conduction-band bottom by a hydrogen-like model.", "At a charge of +1, it has 1 Se at 1.55 Å and 1 Cu at 1.83 Å.", "Only its likeliest places were calculated, so a lower one may have been missed. With so narrow a gap in r²SCAN the bands are far from parabolic, so the band mass is rough, and so is a shallow level's depth. Only the nearest neighbours are listed, so longer bonds may be left out.", "The remaining notes are on the crystal's structure and ground state.", "An estimate puts this formula's other structure higher. It rests on a stored DFT result in our DFT code's r²SCAN+rVV10, shifted by a fit to the scale of our DFT code's r²SCAN. Only the shift depends on a structure that a learned potential relaxed."]}, "run_times": {"this_property": ["Our DFT code, r²SCAN single point (8 atoms, 75 k-points): 8 s on 4 vCPUs (AMD EPYC).", "Our DFT code, HSE06 single point with band energies, 2 runs (8 atoms, 75 k-points): 41 s (bands at 1 k-point) and 57 s (bands at 3 k-points) on 16 vCPUs (AMD EPYC).", "Our DFT code, HSE06 single point (8 atoms, 75 k-points): 34 s on 16 vCPUs (AMD EPYC).", "Our DFT code, r²SCAN single point with band energies (8 atoms, 5×5×5 k-mesh, bands at 4 k-points): 15 s on 4 vCPUs (AMD EPYC).", "Our DFT code, r²SCAN DFPT permittivity and Born charges with their ground state (8 atoms, 75 k-points): 18 min on 4 vCPUs (AMD EPYC).", "Our DFT code, r²SCAN DFPT Γ-point phonons with their ground state (8 atoms, 75 k-points): 13 min on 16 vCPUs (AMD EPYC).", "pydefect, finite-size charge corrections, 13 runs: 2 to 3 s each on 4 vCPUs, summing to 28 s.", "Its runs, timed or not, include those on the perfect crystal, and the semilocal search for the defect's structures."]}}